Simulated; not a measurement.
{"material": "amorphous Sr₀.₇Hf₀.₃O₁.₃ on monolayer MoS₂", "family": "amorphous insulators on monolayer channels", "design": {"channel": "MoS2", "host": "Sr", "guest": "Hf", "share": 0.3, "nitrogen": 0}, "what": "one periodic stack of amorphous Sr₀.₇Hf₀.₃O₁.₃ and monolayer MoS₂, with two interfaces", "formula": "Hf14Mo12Sr33H8O65S24", "method": "A stack is periodic, with one perfect trigonal prismatic sheet of 12 formula units between the two faces of a film of the insulator. The film was melted and quenched alone by the learned potential PET-MAD, with every mass set to 25 u, and four hydrogens on each face, which extra anions balance (two H₂O in an oxide). Restraints kept it within 21 Å, the anions apart, and each hydrogen on an anion near its face. That potential, with D3's dispersion, laid the sheet on the film and set the stack's height. Then r²SCAN+rVV10 relaxed its atoms for up to about eight steps at Γ, and r²SCAN at one other k-point lined up the sheet and the film's middle by the potentials at their atoms. The insulator's edges are medians over 6 cells of the glass alone, which PET-MAD quenched and r²SCAN relaxed. They are from PBE0 with 1/ε∞ of exact exchange, in one snapshot of PET-MAD's zero-point and 300 K vibrations. The sheet is cut from the 2H crystal, as r²SCAN+rVV10 relaxes that. Its edges are the free sheet's in HSE06, each moved as spin–orbit coupling moves r²SCAN's. The code is our DFT code, but for the crystal, the spin–orbit shifts and the glass's ε∞, which are VASP's.", "check_against_measurements": {"summary": "This method failed its check, against 20 barriers for holes by photoemission on MoS₂ and WS₂ of one or more layers. A change of insulator was 1.31 eV off (root mean square), where 0.5 was allowed and predicting no change gives 1.28. The values were 1.0 eV off, and the worst, one each of TiO₂ and ZnO, 2.5 eV. Three changes of channel on silica were 0.95 eV off, against 0.57. Six conduction edges by internal photoemission were from 0.4 eV too low to 1.4 eV too high. These figures are from before hydrogen was tethered to the anions in the melt. The channel's gap, which the barrier for electrons subtracts, is unchecked, as are the density, the permittivity and the bonds.", "properties": {}}, "caveats": ["The barriers rest on the dipoles of the film's faces, which the potential and the assumed amount of hydrogen set, and the standard errors leave that out. The potential feels no long-range field, and nothing keeps a film unpolarised. So a stack's barriers are for the film's middle, between faces whose own can differ by 2 eV. An insulator that is grown on a sheet may meet it quite differently, and its screening of the sheet's gap isn't included.", "A stack has a gap if r²SCAN gives it over 0.3 eV at its one k-point. The others are averaged in, and the mean is unsound if they are the majority.", "By our own rule, a cell is partly crystallised if its cations' strongest Bragg peak is over half a perfect crystal's. Glassy ones have 0.15 to 0.4 of it, and some lie between.", "The hybrid's gaps of these glasses can miss those of real films by about 2 eV either way. Silica's is 9.9 eV against a measured 8.9 (Afanas'ev and Stesmans, 2000).", "The quick quench leaves defects in some films, such as molecules of water, or silicon with under four anions."], "this_stack": {"electron_barrier_ev": 3.392, "hole_barrier_ev": -0.158, "r2scan_gap_at_one_k_point_ev": 0.689}, "mean_of_all_stacks": {"electron_barrier_ev": null, "hole_barrier_ev": null, "percent_with_a_gap": 25.0}, "partly_crystallised": false, "strongest_bragg_peak_of_the_cations": 0.311, "closest_pair_across_without_hydrogen": {"atoms": "S–O", "angstrom": 2.85}, "hydrogens_on_no_anion": 0, "quench_ps": 15.9, "structure_from_learned_potential": {"lattice_angstrom": [[11.0, 0.0, 0.0], [-5.5, 9.526, 0.0], [0.0, 0.0, 26.075]], "sites_fractional": [["Mo", 0.1636, 0.6701, 0.0553], ["S", 0.8292, 0.3371, 0.9949], ["S", 0.8299, 0.3369, 0.1141], ["Mo", 0.3309, 0.005, 0.0554], ["S", 0.9971, 0.6706, 0.996], ["S", 0.9965, 0.6716, 0.1144], ["Mo", 0.1629, 0.1711, 0.0548], ["S", 0.8284, 0.8376, 0.9962], ["S", 0.83, 0.8384, 0.1154], ["Mo", 0.3302, 0.5037, 0.0555], ["S", 0.9959, 0.1694, 0.9949], ["S", 0.9955, 0.1711, 0.1136], ["Mo", 0.4988, 0.839, 0.0556], ["S", 0.1647, 0.5047, 0.9953], ["S", 0.163, 0.5034, 0.1147], ["Mo", 0.4971, 0.3376, 0.0555], ["S", 0.1615, 0.002, 0.9966], ["S", 0.163, 0.0053, 0.1146], ["Mo", 0.6643, 0.6699, 0.0562], ["S", 0.3311, 0.3382, 0.9956], ["S", 0.3298, 0.3371, 0.1149], ["Mo", 0.8289, 0.004, 0.0552], ["S", 0.4996, 0.6724, 0.9974], ["S", 0.497, 0.6711, 0.1154], ["Mo", 0.6628, 0.1703, 0.0551], ["S", 0.3308, 0.8373, 0.9958], ["S", 0.3309, 0.8373, 0.1144], ["Mo", 0.8291, 0.5034, 0.0549], ["S", 0.4968, 0.1725, 0.9964], ["S", 0.497, 0.1713, 0.1152], ["Mo", 0.9951, 0.837, 0.0555], ["S", 0.6626, 0.504, 0.9954], ["S", 0.6637, 0.5025, 0.1151], ["Mo", 0.9966, 0.3373, 0.0543], ["S", 0.6637, 0.0041, 0.9954], ["S", 0.6638, 0.0051, 0.1152], ["O", 0.3552, 0.7263, 0.775], ["O", 0.8422, 0.903, 0.8141], ["Hf", 0.065, 0.388, 0.8138], ["O", 0.9207, 0.8639, 0.4122], ["Sr", 0.124, 0.4553, 0.2678], ["Sr", 0.8499, 0.211, 0.6749], ["Sr", 0.0098, 0.2569, 0.5382], ["O", 0.3874, 0.6194, 0.4087], ["O", 0.7677, 0.4915, 0.2997], ["O", 0.8291, 0.3035, 0.4991], ["O", 0.1111, 0.2811, 0.4543], ["O", 0.3801, 0.4749, 0.6935], ["Hf", 0.6167, 0.1446, 0.8323], ["Sr", 0.2324, 0.5016, 0.6266], ["O", 0.3481, 0.7669, 0.5799], ["Sr", 0.8516, 0.5975, 0.6515], ["O", 0.1595, 0.8882, 0.5876], ["O", 0.0086, 0.5383, 0.2157], ["Sr", 0.2449, 0.9953, 0.5029], ["Sr", 0.4363, 0.9329, 0.2814], ["O", 0.675, 0.0753, 0.5979], ["Sr", 0.888, 0.2682, 0.4028], ["O", 0.4617, 0.2052, 0.5497], ["O", 0.578, 0.5852, 0.7933], ["O", 0.3461, 0.2196, 0.7713], ["O", 0.2031, 0.0691, 0.4202], ["O", 0.7742, 0.5488, 0.4772], ["Sr", 0.6061, 0.8092, 0.6075], ["Hf", 0.7061, 0.2748, 0.2935], ["Hf", 0.8396, 0.0729, 0.7933], ["O", 0.6175, 0.1814, 0.3596], ["Sr", 0.4093, 0.0074, 0.6146], ["O", 0.5934, 0.8538, 0.3283], ["O", 0.2671, 0.4421, 0.7966], ["Sr", 0.6679, 0.7604, 0.8714], ["O", 0.6162, 0.3228, 0.8315], ["Sr", 0.357, 0.6276, 0.5047], ["Sr", 0.7019, 0.3053, 0.5752], ["O", 0.3818, 0.4707, 0.2954], ["Hf", 0.5841, 0.4897, 0.2868], ["O", 0.03, 0.1234, 0.3634], ["O", 0.3854, 0.9328, 0.6995], ["Sr", 0.255, 0.1328, 0.2457], ["Hf", 0.4293, 0.5942, 0.7551], ["O", 0.2362, 0.9052, 0.2267], ["Hf", 0.0111, 0.0699, 0.445], ["O", 0.0422, 0.1862, 0.8196], ["O", 0.6186, 0.6087, 0.3501], ["Sr", 0.1633, 0.2487, 0.7257], ["Sr", 0.5216, 0.4125, 0.4948], ["Sr", 0.205, 0.7219, 0.3985], ["O", 0.0896, 0.2303, 0.2339], ["Sr", 0.2671, 0.3319, 0.3845], ["O", 0.5036, 0.0461, 0.8958], ["O", 0.8868, 0.7395, 0.8855], ["O", 0.8182, 0.7942, 0.6277], ["Sr", 0.4, 0.3561, 0.8498], ["Hf", 0.4277, 0.1275, 0.3916], ["O", 0.8969, 0.3034, 0.3111], ["O", 0.1059, 0.5075, 0.5409], ["Sr", 0.9716, 0.7195, 0.2532], ["Sr", 0.6, 0.3929, 0.7426], ["O", 0.6412, 0.3736, 0.6533], ["Sr", 0.8281, 0.6007, 0.3852], ["O", 0.2686, 0.1105, 0.6717], ["O", 0.6241, 0.794, 0.5109], ["Hf", 0.4475, 0.6562, 0.3361], ["O", 0.2966, 0.0352, 0.3316], ["O", 0.0876, 0.572, 0.8361], ["O", 0.4132, 0.6108, 0.8847], ["Sr", 0.1073, 0.6632, 0.7403], ["Sr", 0.8107, 0.7956, 0.7326], ["O", 0.8388, 0.2474, 0.8354], ["Sr", 0.3362, 0.782, 0.8625], ["O", 0.4286, 0.0157, 0.7947], ["O", 0.0239, 0.3857, 0.7425], ["Hf", 0.5156, 0.916, 0.7478], ["Sr", 0.8494, 0.53, 0.8386], ["O", 0.0171, 0.954, 0.2825], ["O", 0.8196, 0.0507, 0.4482], ["O", 0.6627, 0.1146, 0.251], ["Sr", 0.071, 0.9782, 0.8457], ["O", 0.5131, 0.2866, 0.2731], ["O", 0.9083, 0.5811, 0.566], ["Sr", 0.6307, 0.0269, 0.5007], ["Hf", 0.0805, 0.9518, 0.3529], ["O", 0.4022, 0.4881, 0.5619], ["Hf", 0.9421, 0.5181, 0.492], ["O", 0.1152, 0.8978, 0.7625], ["O", 0.6849, 0.6322, 0.2306], ["O", 0.9876, 0.5151, 0.4182], ["O", 0.1178, 0.7306, 0.4943], ["O", 0.2946, 0.127, 0.8902], ["O", 0.6233, 0.9435, 0.8239], ["O", 0.4639, 0.3126, 0.4128], ["O", 0.8487, 0.5888, 0.7476], ["O", 0.0711, 0.2521, 0.6302], ["O", 0.901, 0.0568, 0.7229], ["O", 0.0283, 0.0255, 0.5201], ["Hf", 0.1347, 0.6985, 0.5767], ["O", 0.0913, 0.6175, 0.6489], ["Sr", 0.0456, 0.0122, 0.6215], ["O", 0.423, 0.9922, 0.4428], ["Sr", 0.6802, 0.8162, 0.4155], ["O", 0.2898, 0.6802, 0.312], ["Sr", 0.415, 0.3317, 0.6227], ["Hf", 0.2997, 0.039, 0.739], ["O", 0.5735, 0.7857, 0.7141], ["O", 0.6873, 0.1175, 0.7505], ["O", 0.0478, 0.7592, 0.3449], ["Sr", 0.8648, 0.0658, 0.2851], ["Sr", 0.8516, 0.7657, 0.5285], ["H", 0.2448, 0.8774, 0.1926], ["H", 0.9379, 0.4743, 0.1925], ["H", 0.6446, 0.6616, 0.2042], ["H", 0.0649, 0.2241, 0.1982], ["H", 0.279, 0.1291, 0.9264], ["H", 0.9081, 0.7278, 0.9203], ["H", 0.38, 0.5837, 0.9193], ["H", 0.4354, 0.0784, 0.9]]}, "structure_after_r2scan": {"lattice_angstrom": [[11.0, 0.0, 0.0], [-5.5, 9.526, 0.0], [0.0, 0.0, 26.075]], "sites_fractional": [["Mo", 0.1396, 0.6512, 0.0585], ["S", 0.8052, 0.3181, 0.9987], ["S", 0.8066, 0.3182, 0.1189], ["Mo", 0.3062, 0.9855, 0.0587], ["S", 0.9724, 0.6508, 0.999], ["S", 0.9737, 0.6533, 0.1184], ["Mo", 0.1394, 0.1523, 0.0581], ["S", 0.8034, 0.8175, 0.9993], ["S", 0.8071, 0.8199, 0.1191], ["Mo", 0.3064, 0.4853, 0.0591], ["S", 0.9721, 0.1519, 0.9983], ["S", 0.972, 0.1519, 0.1174], ["Mo", 0.4745, 0.8187, 0.0586], ["S", 0.1408, 0.4855, 0.9984], ["S", 0.1396, 0.4855, 0.1187], ["Mo", 0.4732, 0.3181, 0.0594], ["S", 0.1382, 0.9842, 0.9989], ["S", 0.1391, 0.9862, 0.1184], ["Mo", 0.6398, 0.6509, 0.0601], ["S", 0.3077, 0.3199, 0.9988], ["S", 0.3055, 0.3176, 0.119], ["Mo", 0.8049, 0.9852, 0.0586], ["S", 0.4752, 0.6513, 0.0004], ["S", 0.4729, 0.652, 0.1197], ["Mo", 0.6394, 0.1513, 0.0591], ["S", 0.3073, 0.8188, 0.9984], ["S", 0.3069, 0.8176, 0.1176], ["Mo", 0.8061, 0.4848, 0.0591], ["S", 0.4739, 0.1529, 0.9998], ["S", 0.4724, 0.1507, 0.1195], ["Mo", 0.9721, 0.8186, 0.0584], ["S", 0.6393, 0.485, 0.9993], ["S", 0.6398, 0.4834, 0.1195], ["Mo", 0.9732, 0.3196, 0.0583], ["S", 0.6395, 0.9855, 0.9984], ["S", 0.6395, 0.9851, 0.1192], ["O", 0.3643, 0.7368, 0.7748], ["O", 0.8519, 0.9085, 0.8112], ["Hf", 0.073, 0.3958, 0.8146], ["O", 0.9259, 0.8681, 0.4103], ["Sr", 0.1281, 0.4568, 0.2689], ["Sr", 0.8624, 0.2184, 0.6733], ["Sr", 0.0222, 0.2651, 0.5367], ["O", 0.3957, 0.6254, 0.4059], ["O", 0.7724, 0.4932, 0.2956], ["O", 0.8381, 0.3089, 0.4978], ["O", 0.1174, 0.285, 0.4518], ["O", 0.3883, 0.4812, 0.6963], ["Hf", 0.6344, 0.1567, 0.8315], ["Sr", 0.2451, 0.5113, 0.6262], ["O", 0.3546, 0.77, 0.5797], ["Sr", 0.8595, 0.6039, 0.6491], ["O", 0.1666, 0.8925, 0.5862], ["O", 0.0146, 0.5372, 0.2103], ["Sr", 0.2519, 0.0002, 0.5021], ["Sr", 0.4419, 0.9413, 0.2822], ["O", 0.6839, 0.0795, 0.5967], ["Sr", 0.8986, 0.2751, 0.4012], ["O", 0.4686, 0.2091, 0.5497], ["O", 0.5835, 0.5877, 0.7956], ["O", 0.353, 0.2219, 0.7715], ["O", 0.2092, 0.0717, 0.4187], ["O", 0.782, 0.5544, 0.4752], ["Sr", 0.6145, 0.8176, 0.6049], ["Hf", 0.706, 0.2759, 0.2901], ["Hf", 0.8526, 0.081, 0.7917], ["O", 0.6088, 0.1731, 0.3534], ["Sr", 0.4163, 0.01, 0.6135], ["O", 0.6018, 0.8582, 0.3249], ["O", 0.2791, 0.4527, 0.8024], ["Sr", 0.6716, 0.7701, 0.8674], ["O", 0.6285, 0.3323, 0.8304], ["Sr", 0.3654, 0.6334, 0.5035], ["Sr", 0.7097, 0.3087, 0.5741], ["O", 0.3878, 0.4759, 0.2917], ["Hf", 0.5893, 0.4944, 0.2831], ["O", 0.0404, 0.1293, 0.3608], ["O", 0.4018, 0.945, 0.6991], ["Sr", 0.2567, 0.1369, 0.2467], ["Hf", 0.4363, 0.6011, 0.7575], ["O", 0.239, 0.9088, 0.2249], ["Hf", 0.0175, 0.074, 0.4429], ["O", 0.0531, 0.1927, 0.819], ["O", 0.6229, 0.6106, 0.3467], ["Sr", 0.1744, 0.2564, 0.7256], ["Sr", 0.5304, 0.418, 0.4948], ["Sr", 0.2109, 0.7264, 0.3978], ["O", 0.0937, 0.2345, 0.2323], ["Sr", 0.278, 0.3375, 0.3838], ["O", 0.5257, 0.0648, 0.8976], ["O", 0.8941, 0.7529, 0.8873], ["O", 0.8267, 0.8024, 0.6266], ["Sr", 0.4098, 0.3488, 0.8477], ["Hf", 0.4275, 0.1279, 0.3908], ["O", 0.8966, 0.3047, 0.3087], ["O", 0.1151, 0.514, 0.5396], ["Sr", 0.9783, 0.7209, 0.2537], ["Sr", 0.6077, 0.4006, 0.7404], ["O", 0.6477, 0.3793, 0.6517], ["Sr", 0.8319, 0.6023, 0.3831], ["O", 0.2738, 0.1138, 0.6725], ["O", 0.6306, 0.7993, 0.5092], ["Hf", 0.4543, 0.6614, 0.3332], ["O", 0.2988, 0.0419, 0.3292], ["O", 0.0921, 0.5791, 0.8361], ["O", 0.4286, 0.6671, 0.8915], ["Sr", 0.1139, 0.665, 0.7382], ["Sr", 0.8181, 0.8035, 0.729], ["O", 0.8531, 0.2564, 0.8357], ["Sr", 0.3379, 0.811, 0.8589], ["O", 0.4427, 0.026, 0.7951], ["O", 0.0369, 0.3932, 0.7429], ["Hf", 0.528, 0.9241, 0.7479], ["Sr", 0.8575, 0.5479, 0.835], ["O", 0.0164, 0.9517, 0.2805], ["O", 0.826, 0.0545, 0.4448], ["O", 0.6651, 0.1197, 0.2451], ["Sr", 0.0787, 0.9845, 0.8433], ["O", 0.5167, 0.2918, 0.2684], ["O", 0.9144, 0.5847, 0.5643], ["Sr", 0.6406, 0.0342, 0.4984], ["Hf", 0.0839, 0.9545, 0.3513], ["O", 0.4098, 0.4924, 0.5612], ["Hf", 0.9494, 0.5237, 0.4903], ["O", 0.1307, 0.8978, 0.7648], ["O", 0.6927, 0.6363, 0.2259], ["O", 0.9935, 0.5197, 0.4164], ["O", 0.1243, 0.7352, 0.493], ["O", 0.2999, 0.1213, 0.8925], ["O", 0.637, 0.9553, 0.8234], ["O", 0.4734, 0.3151, 0.413], ["O", 0.8558, 0.5963, 0.7447], ["O", 0.0844, 0.2606, 0.6296], ["O", 0.9145, 0.0651, 0.7216], ["O", 0.0352, 0.0321, 0.518], ["Hf", 0.1412, 0.7019, 0.5751], ["O", 0.0972, 0.6198, 0.6474], ["Sr", 0.055, 0.019, 0.6197], ["O", 0.4275, 0.9937, 0.4412], ["Sr", 0.6847, 0.8179, 0.4145], ["O", 0.2964, 0.6857, 0.3095], ["Sr", 0.4189, 0.334, 0.6219], ["Hf", 0.31, 0.0425, 0.7387], ["O", 0.5844, 0.7915, 0.7162], ["O", 0.7013, 0.1283, 0.7505], ["O", 0.0532, 0.7622, 0.3433], ["Sr", 0.8662, 0.0655, 0.2857], ["Sr", 0.86, 0.7715, 0.5264], ["H", 0.2516, 0.8698, 0.1937], ["H", 0.9248, 0.4574, 0.2017], ["H", 0.6616, 0.6967, 0.2119], ["H", 0.0591, 0.2245, 0.1978], ["H", 0.2796, 0.1176, 0.9285], ["H", 0.9165, 0.7363, 0.9214], ["H", 0.3482, 0.5826, 0.9038], ["H", 0.4563, 0.0958, 0.9011]]}, "definitions": "The barrier for holes is the channel's valence edge less the insulator's, and that for electrons is the insulator's conduction edge less the channel's. By our own rule, the glass's valence edge passes over one filled level for every 20 anions, which in oxides usually puts it 0.2 to 0.7 eV under the highest, and with nitrogen can put it further. Its conduction edge passes over up to as many empty levels that are spread over fewer than ten atoms.", "notes_on_the_results": {"why_null": "Most of this design's stacks have no gap, so charge can cross their interfaces and pin the line-up. The mean barriers are left null, as are those of each stack with no gap."}, "run_times": ["r²SCAN and HSE06 on the channel in our DFT code, 2 runs (3 to 12 atoms): 8 to 30 s each on 16 vCPUs (AMD EPYC, Intel Xeon).", "melt, quench and vibrations of the glass with PET-MAD, 6 runs (99 atoms): 1,727 to 2,499 s each on 4 vCPUs (AMD EPYC).", "r²SCAN relaxation of the glass in our DFT code, 6 runs (99 atoms): 224 to 1,028 s each on 16 vCPUs (AMD EPYC, Intel Xeon).", "levels of the glass in our DFT code, once with HSE06 and twice with dielectric-dependent PBE0, 6 runs (99 atoms): 492 to 1,170 s each on 16 vCPUs (AMD EPYC, Intel Xeon).", "melt and quench of the film with PET-MAD, 16 runs (120 atoms): 1,386 to 1,909 s each on 4 vCPUs (AMD EPYC).", "relaxation of the sheet on the film with PET-MAD and D3, 16 runs (156 atoms): 379 to 689 s each on 4 vCPUs (AMD EPYC).", "r²SCAN+rVV10 relaxation of the stack in our DFT code, 16 runs (156 atoms): 99 to 565 s each on 16 vCPUs (AMD EPYC, Intel Xeon)."]}